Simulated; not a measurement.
{"formula": "Tl2MnTe2", "space_group": "Ibam", "property": "band gap", "method": {"name": "HSE06, without phonons or spin–orbit coupling, but for the values that name the coupling", "program": "dft", "known_error": "In our tests on 44 magnetic insulators of 3d metals, HSE06 missed the measured gap, mostly an edge of absorption, by 0.7 eV on average, and was usually too wide."}, "notes": ["Whether the gap is direct is judged in the zone of the magnetic cell, which is twice as large as the crystal's primitive cell and folds its bands.", "That is with the moments along c, and is only an estimate, since a magnet's band edges may be other states in the two methods.", "The remaining notes are on the crystal's structure and ground state.", "r²SCAN+rVV10 can choose the wrong magnetic order, or give one to a crystal that really has none."], "caution": "The crystal's structure or ground state is in some doubt; see the notes after the results.", "values": {"band_gap_eV": 1.65, "gap_type": "indirect", "least_direct_gap_eV": 1.74, "band_gap_with_spin_orbit_eV": 1.47}, "structure": {"cell": {"a": 7.155, "b": 13.811, "c": 6.72}, "sites": [["Tl", "8j", 0.1741, 0.3588, 0], ["Mn", "4a", 0, 0, 0.25], ["Te", "8j", 0.2056, 0.1133, 0]], "relaxed_in": "r²SCAN+rVV10", "starting_structure": "a calculated one, made by putting other elements into a structure from the Materials Project or the Crystallography Open Database and relaxing it with the learned potential PET-OMat"}, "ground_state": {"method": "r²SCAN+rVV10", "program": "dft", "energy_above_hull_meV_per_atom": 15, "band_gap_eV": 1.24, "band_gap_with_spin_orbit_eV": 1.06, "magnetic_order": "antiferromagnetic"}, "notes_on_the_results": {"notes": ["The gap with spin–orbit coupling is HSE06's, less the 0.18 eV that the coupling takes from the gap in r²SCAN+rVV10 on this structure.", "The remaining notes are on the crystal's structure and ground state.", "In its magnetic order, a distortion strains the crystal by up to 1.2% and shifts atoms by up to 0.04 Å, which is averaged out in the structure that is given.", "The ground state's band edges weren't searched for again with spin–orbit coupling, so its gap with that may be too wide."]}, "run_times": {"this_property": ["HSE06 single point with band energies (20 atoms, 15 k-points, bands at 8 k-points, spin-polarised): 1.7 min on 32 vCPUs (Intel Xeon).", "PBEsol+U single point (20 atoms, 5 k-points, spin-polarised): 16 s on 4 vCPUs (Intel Xeon).", "HSE06 single point (20 atoms, 15 k-points, spin-polarised): 53 s on 32 vCPUs (Intel Xeon).", "Together these used 83 vCPU-minutes."]}}